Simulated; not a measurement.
{"material": "amorphous Ti₆₅Al₂₉Si₆ oxide", "family": "amorphous high-κ oxides", "design": {"base": "Ti", "second": "Al", "second_percent": 29, "third": "Si", "third_percent": 6, "fourth": null, "fourth_percent": 0, "nitrogen": 0}, "nominal_atomic_percent": {"Al": 10.16, "O": 64.97, "Si": 2.1, "Ti": 22.77}, "method": "One cell of this glass, which learned potentials quenched from the melt and DFT then relaxed. One cell's values scatter about the glass's. Springs kept the hot anions from pairing. So fast a quench leaves more disorder than a real glass has, and the composition may really crystallise or unmix. VASP then calculated the cells in r²SCAN+rVV10 at one k-point, without spin. A cell counts as relaxed if no force is over 0.15 eV/Å. A learned potential proposes how the ions follow a strain or a field, and directions in which it slides are pinned. That can leave one cell's modulus a fifth too high. The moduli are Voigt's averages, an upper bound. Neighbours are counted within 1.32 times the cation's usual distance to its three nearest anions, and their means are over the cations. The mean bond length averages each kind of bond's median. The formation energy is from the elements' crystals and molecules, whose runs had their own cutoff and k-meshes, with no correction. The electrons' responses are plain r²SCAN's. The spectrum is of independent electrons on a finer mesh, with the empty bands raised by HSE06's shift. Tauc's line is fitted where α is 30,000 to 200,000 per cm, and no gap is given where it ends well below the cells' lowest transitions. The index is at 633 nm, from ε∞ in a finite field, with that spectrum's dispersion.", "check_against_measurements": {"summary": "Against measurements on dense films and bulk glasses of oxides and oxynitrides, this method's mean error, and its root-mean-square error in a change, were: density 1% low and 5% (45 cases); Young's modulus 18% low and 21% (29 cases); index 1% high and 3% (34 cases); dielectric constant κ 3% low and 37% (76 cases); Tauc gap 13% low and 23% (31 cases, and 1 with no value). Over amorphous materials of all sorts, they were 1% high and 2% for 50 bond lengths, and 1% high and 13% for 53 coordination numbers. No formation energy or thermal conductivity was compared.", "properties": {"density": {"bar": "met", "least_change_taken_as_resolved": "12%"}, "Young's modulus": {"bar": "missed, with an error in a change of 21% (23% among films), against a bar of 11% and 64% for predicting no change", "least_change_taken_as_resolved": "26%"}, "refractive index": {"bar": "missed, with an error in a change of 4.1% among films, against a bar of 3.5% and 19% for predicting no change", "least_change_taken_as_resolved": "7%"}, "dielectric constant κ": {"bar": "missed, with an error in a change of 37% (45% among films), against a bar of 15% and 90% for predicting no change", "least_change_taken_as_resolved": "57%"}, "Tauc gap": {"bar": "missed, with an error in a change of 23%, against a bar of 9% and 39% for predicting no change", "least_change_taken_as_resolved": "26%"}, "mean bond length": {"bar": "missed, with an error in a change of 2.7% among films, against a bar of 2% and 22% for predicting no change", "least_change_taken_as_resolved": "4%"}, "mean coordination number": {"bar": "missed, with an error in a change of 13% (15% among films), against a bar of 10% and 69% for predicting no change", "least_change_taken_as_resolved": "17%"}}}, "atoms_in_the_cell": {"Al": 10, "O": 65, "Si": 2, "Ti": 23}, "density_g_per_cm3": 3.538, "youngs_modulus_gpa": 120.627, "mean_coordination": 5.171, "mean_bond_length_angstrom": 1.891, "formation_energy_ev_per_atom": -3.235, "static_dielectric_constant": 18.817, "refractive_index": 2.145, "tauc_gap_ev": 4.117, "bulk_modulus_gpa": 113.439, "shear_modulus_gpa": 45.596, "electronic_dielectric_constant": 4.377, "hse06_gap_between_levels_at_gamma_ev": 4.158, "failures": [], "structure_from_the_learned_potential": {"cubic_cell_side_angstrom": 10.492, "positions_angstrom": {"Al": [[5.886, 2.62, 2.995], [4.545, 1.559, 0.774], [2.936, 1.472, 3.558], [4.39, 5.706, 9.229], [9.852, 5.904, 3.853], [9.485, 3.172, 5.223], [7.689, 10.276, 1.525], [3.367, 4.135, 1.717], [2.982, 6.773, 0.805], [1.348, 1.66, 6.292]], "O": [[9.541, 2.18, 3.747], [4.359, 2.448, 3.979], [9.149, 6.56, 7.591], [4.034, 5.273, 0.462], [3.298, 7.294, 5.659], [7.617, 0.023, 3.367], [6.858, 6.214, 3.748], [9.149, 1.992, 8.718], [0.118, 8.023, 9.373], [10.278, 5.539, 10.418], [10.046, 4.562, 2.483], [6.059, 4.925, 9.381], [8.257, 3.834, 0.151], [4.919, 9.018, 6.8], [9.157, 9.105, 1.183], [3.986, 4.95, 3.197], [0.971, 0.257, 9.684], [5.042, 3.246, 1.423], [2.607, 2.459, 2.094], [1.764, 8.143, 1.066], [0.379, 8.389, 6.489], [3.372, 7.189, 9.591], [7.73, 7.292, 9.56], [6.491, 8.914, 1.982], [10.265, 6.91, 2.294], [5.152, 9.647, 9.296], [9.074, 9.533, 8.264], [3.136, 2.266, 10.202], [10.098, 9.735, 3.653], [7.321, 3.466, 2.377], [7.106, 7.117, 6.336], [1.522, 6.145, 7.443], [8.896, 4.744, 4.846], [2.738, 4.167, 5.654], [5.221, 5.508, 5.68], [6.385, 3.408, 4.784], [6.565, 6.078, 1.279], [0.235, 4.287, 8.397], [0.246, 0.514, 7.041], [5.499, 8.334, 4.218], [5.797, 0.995, 2.089], [1.308, 10.491, 1.918], [9.152, 7.368, 4.648], [0.922, 6.024, 4.658], [3.826, 10.355, 3.386], [0.26, 2.652, 0.539], [8.65, 1.275, 1.397], [5.028, 2.54, 7.102], [8.412, 1.926, 5.982], [5.185, 6.806, 7.975], [3.387, 4.456, 8.386], [8.519, 9.857, 5.878], [4.096, 7.692, 1.913], [3.501, 0.072, 0.797], [7.424, 10.202, 10.196], [7.397, 4.655, 7.137], [2.351, 2.266, 7.611], [2.495, 9.308, 7.993], [1.859, 1.127, 4.8], [5.893, 0.627, 5.114], [6.911, 0.721, 7.753], [5.503, 1.65, 9.731], [1.763, 8.479, 3.57], [1.901, 5.412, 1.494], [0.447, 3.177, 6.134]], "Si": [[0.288, 5.587, 1.452], [6.275, 0.318, 9.206]], "Ti": [[1.652, 1.213, 0.544], [4.28, 4.207, 4.765], [5.088, 7.504, 5.893], [3.822, 2.675, 8.517], [0.108, 6.257, 8.598], [2.965, 9.293, 2.03], [5.904, 7.303, 2.505], [8.774, 8.636, 9.874], [1.771, 4.352, 7.143], [0.275, 8.797, 2.233], [9.766, 3.394, 9.701], [9.012, 2.843, 1.988], [7.105, 6.139, 8.04], [5.68, 10.086, 3.615], [6.4, 1.967, 6.152], [8.891, 0.726, 7.492], [8.996, 8.056, 6.204], [1.596, 7.565, 5.175], [7.081, 5.281, 5.247], [4.127, 8.526, 8.387], [6.488, 4.45, 0.643], [0.775, 9.524, 8.243], [9.014, 0.372, 4.385]]}}, "structure_relaxed_by_dft": {"cubic_cell_side_angstrom": 10.5, "positions_angstrom": {"Al": [[5.892, 2.634, 3.001], [4.552, 1.563, 0.779], [2.95, 1.487, 3.573], [4.393, 5.706, 9.23], [9.87, 5.91, 3.865], [9.49, 3.169, 5.23], [7.701, 10.261, 1.521], [3.357, 4.143, 1.716], [2.987, 6.774, 0.803], [1.347, 1.657, 6.306]], "O": [[9.532, 2.175, 3.752], [4.367, 2.466, 3.988], [9.158, 6.541, 7.596], [4.025, 5.269, 0.451], [3.293, 7.313, 5.684], [7.629, 10.484, 3.363], [6.885, 6.239, 3.733], [9.165, 1.988, 8.735], [0.12, 8.03, 9.381], [10.268, 5.57, 10.431], [10.047, 4.571, 2.485], [6.062, 4.923, 9.382], [8.26, 3.846, 0.145], [4.95, 9.018, 6.812], [9.165, 9.108, 1.18], [3.989, 4.971, 3.19], [0.987, 0.252, 9.692], [5.036, 3.25, 1.431], [2.608, 2.461, 2.101], [1.769, 8.147, 1.072], [0.371, 8.374, 6.511], [3.382, 7.194, 9.593], [7.719, 7.296, 9.55], [6.484, 8.919, 1.96], [10.282, 6.922, 2.31], [5.139, 9.672, 9.3], [9.083, 9.533, 8.273], [3.136, 2.27, 10.208], [10.112, 9.741, 3.659], [7.323, 3.476, 2.369], [7.114, 7.117, 6.344], [1.526, 6.143, 7.459], [8.913, 4.746, 4.853], [2.745, 4.177, 5.656], [5.245, 5.517, 5.659], [6.401, 3.411, 4.778], [6.543, 6.072, 1.276], [0.272, 4.284, 8.437], [0.251, 0.509, 7.057], [5.491, 8.344, 4.209], [5.798, 1.003, 2.106], [1.303, 10.487, 1.911], [9.16, 7.37, 4.658], [0.934, 6.028, 4.673], [3.825, 10.373, 3.394], [0.246, 2.647, 0.55], [8.637, 1.27, 1.402], [5.036, 2.553, 7.113], [8.421, 1.929, 5.994], [5.188, 6.797, 7.969], [3.393, 4.458, 8.379], [8.533, 9.867, 5.885], [4.09, 7.702, 1.909], [3.495, 0.091, 0.82], [7.43, 10.203, 10.2], [7.39, 4.642, 7.123], [2.363, 2.27, 7.608], [2.505, 9.306, 7.975], [1.859, 1.143, 4.804], [5.908, 0.643, 5.117], [6.916, 0.717, 7.761], [5.523, 1.661, 9.756], [1.77, 8.487, 3.581], [1.896, 5.416, 1.486], [0.444, 3.173, 6.147]], "Si": [[0.281, 5.599, 1.454], [6.28, 0.321, 9.216]], "Ti": [[1.66, 1.221, 0.548], [4.275, 4.224, 4.76], [5.088, 7.512, 5.884], [3.831, 2.681, 8.527], [0.111, 6.264, 8.608], [2.963, 9.298, 2.041], [5.903, 7.311, 2.501], [8.785, 8.628, 9.879], [1.773, 4.353, 7.15], [0.276, 8.811, 2.233], [9.771, 3.387, 9.708], [9.015, 2.84, 1.985], [7.104, 6.122, 8.048], [5.688, 10.108, 3.621], [6.409, 1.994, 6.151], [8.886, 0.719, 7.5], [8.997, 8.056, 6.219], [1.588, 7.584, 5.185], [7.105, 5.312, 5.243], [4.13, 8.53, 8.389], [6.489, 4.441, 0.644], [0.781, 9.535, 8.255], [9.018, 0.369, 4.386]]}}, "run_times": ["melt and quench on the learned potential PET-MAD-S 1.6 (with VASP's single points, to correct its pressure), 6 runs (97 to 100 atoms): 6,734 to 9,759 s each on 4 vCPUs (AMD EPYC).", "r²SCAN+rVV10 relaxation in VASP, 6 runs (97 to 100 atoms): 472 to 3,195 s each on 16 vCPUs (AMD EPYC).", "r²SCAN response to a field in VASP, 4 runs (97 to 100 atoms): 689 to 1,805 s each on 16 vCPUs (AMD EPYC, Intel Xeon).", "r²SCAN+rVV10 force constants in VASP, 4 runs (97 to 100 atoms): 373 to 1,652 s each on 16 vCPUs (AMD EPYC, Intel Xeon).", "r²SCAN+rVV10 elastic constants in VASP, 6 runs (97 to 100 atoms): 976 to 4,499 s each on 16 vCPUs (AMD EPYC).", "HSE06 levels in VASP, 4 runs (97 to 100 atoms): 116 to 363 s each on 16 vCPUs (AMD EPYC, Intel Xeon).", "r²SCAN optical spectrum in VASP, 4 runs (97 to 100 atoms): 541 to 899 s each on 16 vCPUs (AMD EPYC)."]}